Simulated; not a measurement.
{"formula": "AgSbS", "space_group": "Pnma", "property": "band gap", "method": {"name": "HSE06, without phonons or spin–orbit coupling, but for the values that name the coupling", "program": "dft", "known_error": "In our tests on 80 compounds of Cu or Ag, HSE06 missed the measured gap by 0.35 eV on average, and was usually too narrow."}, "notes": ["The change that spin–orbit coupling makes to the gap is from HSE06 made self-consistent with it.", "Coordinates of k are in the reciprocal axes of the conventional cell.", "The remaining notes are on the crystal's structure and ground state.", "The ground state's two gaps alone don't show whether spin–orbit coupling has inverted the bands."], "values": {"band_gap_eV": 0.76, "gap_type": "indirect", "valence_top_at": "Γ", "conduction_bottom_at": "zone-boundary point k = (0.5, 0, 0.5)", "least_direct_gap_eV": 0.86, "least_direct_gap_at": "Γ", "band_gap_with_spin_orbit_eV": 0.7, "least_direct_gap_with_spin_orbit_eV": 0.79}, "structure": {"cell": {"a": 12.355, "b": 4.202, "c": 6.148}, "sites": [["Ag", "4c", 0.1781, 0.25, 0.0321], ["Sb", "4c", 0.0154, 0.25, 0.3434], ["S", "4c", 0.3327, 0.25, 0.3034]], "relaxed_in": "r²SCAN+rVV10", "starting_structure": "a calculated one from the Alexandria database"}, "ground_state": {"method": "r²SCAN+rVV10", "program": "dft", "energy_above_hull_meV_per_atom": 72, "band_gap_eV": 0.26, "band_gap_with_spin_orbit_eV": 0.24, "magnetic_order": "none"}, "run_times": {"this_property": ["HSE06 single point with band energies, 6 runs (12 atoms): from 33 s (18 k-points, bands at 2 k-points) to 4.3 min (64 k-points, bands at 4 k-points) on 16 vCPUs, summing to 9.3 min.", "HSE06 single point, 3 runs (12 atoms): from 29 s (30 k-points) to 2.7 min (64 k-points) on 16 vCPUs, summing to 4.6 min.", "HSE06+SOC single point with band energies, 2 runs (12 atoms, 30 k-points): 7.7 min (bands at 2 k-points) and 11 min (bands at 7 k-points) on 16 vCPUs (Intel Xeon).", "Together these used 8.7 vCPU-hours."]}}